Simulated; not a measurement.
{"formula": "Rb3TaPo2S2", "space_group": "Fmm2", "property": "spin–orbit splittings at the band edges", "method": {"name": "r²SCAN with spin–orbit coupling", "program": "dft", "known_error": "In our tests on 11 semiconductors with no atom heavier than tellurium, r²SCAN's split-off energies were typically 5% under the measured ones (in Carrier and Wei, arXiv:cond-mat/0403409), while its gaps are usually too narrow, and its spin splittings have had only one test against measurement (Sakano et al., arXiv:1205.3005)."}, "notes": ["The bands, and so the gap, were made self-consistent with spin–orbit coupling, with no atom moved.", "Coordinates of k are in the reciprocal axes of the conventional cell.", "The remaining notes are on the crystal's structure and ground state.", "Nearly all the compounds of Po from which the hull is built are copies of like elements' compounds, so a missing competing phase is likelier than usual.", "Without spin–orbit coupling, the gap in r²SCAN+rVV10 of a compound of Pb, Bi or Po can be far wider than the real one, as it is in PbTe and Bi₂Te₃.", "With spin–orbit coupling a gap in r²SCAN+rVV10 is usually too narrow, so it needn't be nearer the real one than the gap without."], "values": {"r²SCAN_gap_without_the_coupling_eV": 1.81, "r²SCAN_gap_with_the_coupling_eV": 1.46, "valence_top_at": "near k = (0.22, 1, 0)", "conduction_bottom_at": "near k = (0.01, 0.05, 0.99)", "valence_spin_splitting_meV": 27, "valence_spin_splitting_coefficient_α_eV_Å": 0.12, "conduction_spin_splitting_meV": 21, "conduction_spin_splitting_coefficient_α_eV_Å": 0.4}, "structure": {"cell": {"a": 11.489, "b": 12.315, "c": 8.828}, "sites": [["Rb", "4a", 0, 0, 0], ["Rb", "8b", 0.25, 0.25, 0.1102], ["Ta", "4a", 0, 0, 0.5337], ["Po", "8c", 0, 0.1836, 0.3579], ["S", "8d", 0.1591, 0, 0.681]], "relaxed_in": "r²SCAN+rVV10", "starting_structure": "a guess, made by putting other elements into another crystal's structure, with its cell estimated from like compounds, by learned potentials and a fit to DFT's volumes"}, "ground_state": {"method": "r²SCAN+rVV10", "program": "dft", "energy_above_hull_meV_per_atom": 80, "magnetic_order": "none"}, "notes_on_the_results": {"notes": ["Without the coupling, neither edge is a threefold level that lies clear of the other bands, so no split-off energy is given.", "Spins at the valence edge: the band's two branches lie 27 meV apart. The edge lies 0.120 Å⁻¹ from the zone-boundary point k = (0, 1, 0), where time reversal makes them meet, and 8.0 meV higher than the band there. Near that point they part by 2αk, with a linear coefficient α of 0.12 eV Å along [1 0 0] and next to nothing across it. The spins keep mostly to one axis, along [0 1 0]. Their component along it makes up 100% of their squared length, with each direction of k weighted by its splitting squared. Rashba's pattern makes up 53% of the spins' squared length, with the same weights.", "Spins at the conduction edge: the band's two branches lie 21 meV apart. The edge lies 0.028 Å⁻¹ from the zone-boundary point k = (0, 0, 1), where time reversal makes them meet, and 5.3 meV lower than the band there. Near that point they part by 2αk, with a linear coefficient α of 0.40 eV Å along [0 1 0] and next to nothing across it. The spins keep mostly to one axis, along [1 0 0]. Their component along it makes up 100% of their squared length, with each direction of k weighted by its splitting squared. Rashba's pattern makes up 44% of the spins' squared length, with the same weights."]}, "run_times": {"this_property": ["r²SCAN single point, 2 runs (8 atoms): 15 s (32 k-points) and 27 s (5×5×5 k-mesh) on 4 vCPUs (Intel Xeon).", "r²SCAN single point with band energies, 2 runs (8 atoms, 32 k-points): 16 s (bands at 4 k-points) and 43 s (bands at 53 k-points) on 4 vCPUs (Intel Xeon).", "r²SCAN+SOC single point with band energies (8 atoms, 32 k-points, with a search for the band edges over many further k-points): 2.5 min on 16 vCPUs (Intel Xeon).", "Together these used 47 vCPU-minutes."]}}